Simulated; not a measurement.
{"fragment": "Ru(CO)2", "formula": "RuC2O2", "face": "Ru(10-11)", "about": "Part of a network of reactions for the thermal atomic layer deposition of Ru on itself. The slab was cut from the crystal at rev-vdW-DF2's lattice (a = 2.711, c = 4.276 Å), and is 6.5 Å thick, with its lowest 50% of atoms held. In rev-vdW-DF2 its surface energy is 10% above that of the lowest face that was tried, (0001). In rev-vdW-DF2's tests of this slab with Cl, CO and an adatom, a finer k-mesh than the energies' moved an energy of adsorption by up to 0.02 eV (1.0%), a wider cell (where the site was the same) by 0.008 eV (0.4%), and more held layers by 0.09 eV (4.8%), where the percentages are of those energies' mean size.", "method": "Plane-wave PAW DFT. rev-vdW-DF2 made the structures and vibrations, from starts that learned potentials proposed, and r²SCAN+rVV10, optB88-vdW and RPBE are single points on those structures. optB88-vdW is close kin to rev-vdW-DF2, so their agreement shows little, and RPBE has no dispersion, so it binds large fragments too weakly. A star marks what is adsorbed. Each fragment is alone in its cell on a clean face, where a film that grows is crowded and rough. Energies are electronic, with no zero-point energy unless they say so. The slab is Ru56, with its lowest 28 atoms held, in a cell of 0.93 nm² by 25 Å, with a dipole correction. Its k-mesh is 2×2 shifted for structures and 3×3 for energies, which are extrapolated from a Gaussian smearing of 0.2 eV. Each energy had a search for lower electronic states. rev-vdW-DF2's also tested for a magnet, and the other methods have spin only where it found one. Free molecules and solids were relaxed in rev-vdW-DF2 too, in cells and meshes of their own, and each method has one cutoff for them and the slab. Atoms count as bonded within 1.22 times the sum of their covalent radii plus 0.1 Å, and hollows of different stacking aren't told apart. Wavenumbers are with the slab held still, so by the reduced mass the stretch of a bond to one of its atoms is too low, by up to about half where that atom is much the lighter.", "search": "The learned potential PET-MAD relaxed 112 starts, which were made by docking it at random sites. It then tried 96 changes to the lowest. Another learned potential relaxed 144 more starts. DFT relaxed 5 of the proposed structures.", "known_errors": ["Against 9 binding energies of H, O and small molecules on Ru, Rh and Ir, derived from measurements, the mean absolute error was 0.33 eV (29% of the mean size) in rev-vdW-DF2, 0.49 (43%) in r²SCAN+rVV10, 0.33 (29%) in optB88-vdW and 0.29 (25%) in RPBE. In rev-vdW-DF2, all of them were too strong. RPBE's error is mostly that of NH₃ and two alkanes, which it binds too weakly or not at all. In rev-vdW-DF2, 7 differences between them of over 0.2 eV (0.61 on average) were 25% off, and 100% had the right sign. So rev-vdW-DF2 missed our pass mark (0.2 eV and 25%, with differences under 50% off and 85% right in sign). Trends between faces are barely tested. No measured case had a halogen, a precursor or a large ligand, or was on Mo or a compound.", "In all 26 whole reactions that were checked against tabulated enthalpies (of metal halides, carbonyls and RuO₄), all four methods put the way from the gaseous precursor to the film too far uphill, by a mean 1.6 to 1.9 eV a molecule (47% to 57% of the mean size). Their spread doesn't show this error, and how it's shared among the steps is unknown.", "A random 75 early fragments were searched again, about three times as hard and from another seed. In rev-vdW-DF2 that found a state over 0.1 eV lower (3% of a mean formation energy) in 6 of them, by at most 0.8 eV. The larger ones among them had had about 50 to 65 starts on PET-MAD, where later ones have 112."], "first_starts_that_became_something_else_on_PET-MAD": {"Ru(CO)* + CO*": 13}, "formation_energy_eV": {"reaction": "Ru(solid) + 2 CH4(g) + 2 H2O(g) → Ru(CO)2* + 6 H2(g)", "rev-vdW-DF2": 2.07, "r²SCAN+rVV10": 2.24, "optB88-vdW": 2.04, "RPBE": 3.13, "range": "1.09 eV, 46% of their mean size (0.20 eV without RPBE)", "signs": "agree"}, "in_rev-vdW-DF2": {"bonded": "Ru to 4 Ru; C to 3 Ru (×2); O to 1 Ru", "bonds_to_the_slab_Å": {"Ru1–Ru(s)": [2.53, 2.54, 2.7, 2.71], "C2–Ru(s)": [1.95, 2.12, 2.49], "C4–Ru(s)": [2.18, 2.23, 2.27], "O5–Ru(s)": [2.22]}, "own_bonds_Å": {"Ru1–C2": 2.4, "Ru1–O3": 2.13, "C2–O3": 1.25, "Ru1–C4": 1.95, "C4–O5": 1.25}, "bader_charge_e": -0.93, "bader_charges_e": {"Ru1": 0.4, "C2": 0.42, "O3": -1.07, "C4": 0.37, "O5": -1.05}, "work_function_eV": {"clean": 5.2, "with_it": 5.27}, "d_band_centre_of_the_bonded_atoms_when_clean_eV": -1.38, "largest_move_of_a_slab_atom_Å": 0.16, "wavenumbers_cm-1": "86 106 131 163 180 232 256 304 307 367 405 422 515 1422 1436", "poses_and_their_eV_above_it_on_the_structures_mesh": [["Ru to 4 Ru; C to 3 Ru (×2); O to 1 Ru", 0.0], ["Ru to 4 Ru; C to 3 Ru", 0.18], ["Ru to 4 Ru; C to 3 Ru; O to 1 Ru", 0.46], ["Ru to 4 Ru; C to 1 Ru", 0.49]], "structure_Å": "Ru1 0.00 0.00 1.67; C2 -2.37 0.27 1.38; O3 -1.94 0.12 2.54; C4 1.94 -0.05 1.43; O5 2.96 -0.03 2.15; Ru(s) 1.35 1.39 -0.22; Ru(s) 1.37 -1.36 -0.22; Ru(s) -1.25 1.50 0.06; Ru(s) -1.23 -1.49 0.03; Ru(s) -3.46 0.01 -0.22; Ru(s) 3.68 0.03 0.05"}, "run_times": ["a search for a fragment's poses with the learned potential PET-MAD (61 atoms): 565 s on 16 vCPUs (AMD EPYC).", "relaxations with a learned potential, and not DFT (61 atoms): 23 s on one shared H100.", "rev-vdW-DF2 relaxation of a slab, 6 runs (56 to 61 atoms): 27 to 392 s each on 16 vCPUs (AMD EPYC, Intel Xeon).", "rev-vdW-DF2 single point on a slab, with a search for lower electronic states, 3 runs (56 to 61 atoms): 19 to 386 s each on 16 vCPUs (AMD EPYC).", "r²SCAN+rVV10 single point on a slab, with a search for lower electronic states, 2 runs (56 to 61 atoms): 107 to 184 s each on 16 vCPUs (AMD EPYC, Intel Xeon).", "optB88-vdW single point on a slab, with a search for lower electronic states, 2 runs (56 to 61 atoms): 68 to 183 s each on 16 vCPUs (Intel Xeon).", "RPBE single point on a slab, with a search for lower electronic states, 2 runs (56 to 61 atoms): 29 to 50 s each on 16 vCPUs (AMD EPYC, Intel Xeon).", "rev-vdW-DF2 force constants of an adsorbate by finite differences in the DFT code (61 atoms): 1,167 s on 16 vCPUs (Intel Xeon)."]}